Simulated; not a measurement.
{"formula": "Ba3SrZn2W2O12", "space_group": "R3m", "property": "point defect", "of": {"defect": "F on O's site", "site": ["O", "9b", 0.1748, 0.8252, 0.5806]}, "method": {"name": "HSE06 supercell at one k-point, with the atoms held where r²SCAN left them after a search in PBEsol, and corrected for its size", "program": "VASP 6.6.1, with our DFT code for the band gap and the permittivities, and pydefect 0.10.1 for the correction"}, "notes": ["Only the nearest neighbours are listed, so longer bonds may be left out.", "In such a compound of W, HSE06's gap may be too wide as well as too narrow, and the levels' depths err with it.", "The remaining notes are on the crystal's structure and ground state.", "In a wide-gap oxide of Ti, V, Nb, Ta, Mo or W, the gap in r²SCAN is typically 0 to 15% below the measured edge of absorption, by our tests."], "caution": "Some of these results are doubtful; see the notes after them.", "values": {"host_band_gap_eV": 4.48, "stable_charges": [1, 0], "further_charges_may_be_stable": true, "transition_levels": [{"charges": "+1/0", "above_valence_band_eV": 3.96, "below_conduction_band_eV": 0.53}]}, "structure": {"cell": {"a": 5.716, "c": 27.984}, "sites": [["Ba", "3a", 0, 0, 0], ["Ba", "3a", 0, 0, 0.2499], ["Ba", "3a", 0, 0, 0.4997], ["Sr", "3a", 0, 0, 0.7498], ["Zn", "3a", 0, 0, 0.1246], ["Zn", "3a", 0, 0, 0.6251], ["W", "3a", 0, 0, 0.3756], ["W", "3a", 0, 0, 0.8739], ["O", "9b", 0.1576, 0.8424, 0.8339], ["O", "9b", 0.1599, 0.8401, 0.3362], ["O", "9b", 0.1745, 0.8255, 0.0816], ["O", "9b", 0.1748, 0.8252, 0.5806]], "relaxed_in": "r²SCAN", "starting_structure": "a calculated one from the Materials Project"}, "ground_state": {"method": "r²SCAN", "program": "our DFT code", "energy_above_hull_meV_per_atom": 6, "magnetic_order": "none"}, "notes_on_the_results": {"notes": ["Charges from +1 to −1 were calculated, in a supercell of 60 atoms whose images lie 9.9 Å apart. There, at one mean-value k-point, away from Γ, VASP relaxed ten defect structures with PBEsol, and then, with r²SCAN, the best at each charge that the defect held. A relaxation stops, often at its first step in the second functional, once it is predicted to gain under 4 meV more in the first or 8 meV in the second, and that gain is counted. One that runs out of steps may have up to 50 meV left. The size correction (after Kumagai and Oba) uses a static permittivity of 34 to 36 by axis. Of three sites it is on the one that is lowest at a charge of +1, by 0.01 and 0.02 eV in PBEsol. Its other charges were started only there, and on another site its levels may differ. Of the four sites that O has, only three were calculated.", "VASP then ran HSE06 on two of the defect's structures and on the perfect cell, with the atoms held. Those are the states that were stable in r²SCAN or might become so, and the hybrid hasn't tested any other charge. The valence-band top is the perfect cell's highest level, moved by r²SCAN's step from its k-point to the true top, and the gap of 4.5 eV is HSE06's by our DFT code. These values leave out spin–orbit coupling, which narrows the ground state's gap by 0.09 eV.", "As the Fermi level rises through the gap, the defect's charge goes from +1 to 0. (+1/0) lies 3.96 eV above the valence-band top and 0.53 eV below the conduction-band bottom. No negative state was found to be stable in the gap (but no starting structure put a second electron into the first one's distortion).", "Counting from the valence-band top, the study from r²SCAN's energies, in the same gap, has (+1/0) at 3.67 eV. That study's energy at a charge of 0 isn't plain r²SCAN's, whose self-interaction tends to spread a carrier. The trapped electron's energy is taken from its orbital, as calculated in the same structure without that carrier.", "At a charge of +1, it has 1 W at 2.19 Å, 1 Zn at 2.21 Å and 4 Ba at 2.87 Å, where O had 1 W at 1.93 Å, 1 Zn at 2.13 Å and 4 Ba at 2.86 Å. At a charge of 0, with one unpaired electron and 79% of the atoms' spin on one W, it has 1 Zn at 2.16 Å, 1 W at 2.18 Å and 4 Ba at 2.87 Å, where O had 1 W at 1.93 Å, 1 Zn at 2.13 Å and 4 Ba at 2.86 Å.", "With self-interaction taken out, the study in r²SCAN traps an electron 0.82 eV from the conduction-band bottom, at a charge of 0. Methods can differ by half an eV or more on such a carrier, even on one structure.", "At a charge of −1 the extra electrons spread widely from each of the search's usual starting structures that settled in PBEsol, whose conduction band lies too low. A DX centre isn't ruled out."], "on_the_method": {"known_error": "Twenty donors' levels were 0.13 eV from measured ones on average, but the eight deeper than 0.1 eV were 0.3 off and the worst 1.2."}}, "run_times": {"this_property": ["Our DFT code, r²SCAN single point (20 atoms, 32 k-points): 15 s on 4 vCPUs (Intel Xeon).", "Our DFT code, HSE06 single point with band energies (20 atoms, 25 k-points, bands at 3 k-points): 63 s on 16 vCPUs (AMD EPYC).", "Our DFT code, r²SCAN single point with band energies (20 atoms, 108 k-points, bands at 4 k-points): 24 s on 4 vCPUs (Intel Xeon).", "Our DFT code, r²SCAN DFPT Γ-point phonons, permittivity and Born charges with their ground state (20 atoms, 32 k-points, further k-points of its own for the field's response): 41 s on 16 vCPUs (AMD EPYC).", "pydefect, finite-size charge corrections, 13 runs: 2 to 3 s each on 4 vCPUs, summing to 31 s.", "Its runs, timed or not, include those on the perfect crystal, and the semilocal search for the defect's structures."]}}